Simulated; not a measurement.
{"formula": "BaPd(SO4)2", "space_group": "C2/m", "property": "Seebeck coefficient against doping and temperature", "of": {"carriers": "electrons"}, "method": {"name": "Boltzmann equation at a constant relaxation time, on r²SCAN's bands with spin–orbit coupling", "program": "The DFT code and BoltzTraP2 26.3.1", "known_error": "In our only tests with gaps over 1 eV in r²SCAN, on three oxides and TiCoSb, whose gaps reach 2.2 eV, it fell short of all 14 measured coefficients, typically by a third."}, "notes": ["BoltzTraP2 interpolated the bands from 197 k-points that symmetry leaves distinct, and misses further points near the edges by about 1 meV.", "Each mass is that of one parabolic band with as many electrons and the same conductivity or Seebeck coefficient.", "While one sign of carrier conducts, the coefficient depends on how the relaxation time changes with energy, and not on its length. The second set of values has scattering in proportion to the density of states, which in doped crystals missed measurements by more, nearly always falling short, and sometimes had the wrong sign.", "The highest power factor is sought among the dopings of 10¹⁷ to 10²¹ per cm³ that give the coefficient the carriers' own sign, and leave the Fermi level within 0.5 eV of the gap.", "Doping only moves the Fermi level in the static crystal's bands, which is crude at 10²¹ per cm³. Phonon drag and polarons are left out, and whether the crystal can be so doped or so heated isn't calculated.", "The remaining notes are on the crystal's structure and ground state.", "In our tests on compounds of Rh, Ir, Pd, Pt or Au with oxygen or a halogen, the gap in r²SCAN was typically 30 to 50% narrower than HSE06's, which may itself be too wide."], "caution": "Some of these results are doubtful; see the notes after them.", "values": {"net_doping_per_cm3": [1e+18, 1e+19, 1e+20, 1e+21], "seebeck_coefficient_microvolt_per_K": {"300 K": [-738, -539, -340, -130], "600 K": [-766, -568, -368, -162], "900 K": [-776, -583, -384, -178]}, "seebeck_coefficient_with_scattering_by_density_of_states_microvolt_per_K": {"300 K": [-778, -579, -380, -167], "600 K": [-802, -604, -404, -195], "900 K": [-809, -614, -414, -206]}, "seebeck_coefficient_by_axis_microvolt_per_K": {"best conducting": {"300 K": [-738, -540, -340, -130], "600 K": [-766, -568, -369, -162], "900 K": [-776, -583, -384, -178]}, "second": {"300 K": [-716, -517, -318, -112], "600 K": [-745, -547, -348, -140], "900 K": [-743, -560, -361, -154]}, "third": {"300 K": [-682, -484, -284, -74], "600 K": [-724, -526, -327, -128], "900 K": [-615, -569, -372, -181]}}, "conductivity_over_relaxation_time_1e18_per_ohm_m_s": {"300 K": [0.01, 0.1, 1.0, 9.9], "600 K": [0.0097, 0.097, 0.97, 9.6], "900 K": [0.0095, 0.094, 0.94, 9.2]}, "conductivity_over_relaxation_time_by_axis_1e18_per_ohm_m_s": {"best conducting": {"300 K": [0.03, 0.3, 3.0, 30], "600 K": [0.029, 0.29, 2.9, 29], "900 K": [0.028, 0.28, 2.8, 27]}, "second": {"300 K": [0.00017, 0.0017, 0.017, 0.15], "600 K": [0.00014, 0.0014, 0.014, 0.13], "900 K": [0.00012, 0.0012, 0.012, 0.11]}, "third": {"300 K": [9.7e-06, 9.7e-05, 0.00093, 0.0063], "600 K": [6.3e-06, 6.2e-05, 0.00061, 0.0049], "900 K": [5.7e-06, 5.2e-05, 0.00052, 0.0046]}}, "undoped_seebeck_coefficient_microvolt_per_K": {"900 K": -496}, "undoped_seebeck_coefficient_with_scattering_by_density_of_states_microvolt_per_K": {"900 K": -735}, "undoped_seebeck_coefficient_by_axis_microvolt_per_K": {"best conducting": {"900 K": -502}, "second": {"900 K": 210}, "third": {"900 K": 508}}, "undoped_conductivity_over_relaxation_time_1e18_per_ohm_m_s": {"900 K": 0.001}, "undoped_conductivity_over_relaxation_time_by_axis_1e18_per_ohm_m_s": {"best conducting": {"900 K": 0.0031}, "second": {"900 K": 2.3e-05}, "third": {"900 K": 4.3e-06}}, "undoped_carriers_of_each_sign_per_cm3": {"900 K": 8.4e+16}, "fermi_level_above_the_conduction_band_bottom_eV": {"300 K": [-0.18, -0.12, -0.06, 0.02], "600 K": [-0.38, -0.26, -0.14, 0.0], "900 K": [-0.59, -0.41, -0.23, -0.03]}, "conductivity_mass_in_electron_masses": {"300 K": [2.8, 2.8, 2.8, 2.8], "600 K": [2.9, 2.9, 2.9, 2.9], "900 K": [3.0, 3.0, 3.0, 3.1]}, "seebeck_mass_in_electron_masses": {"300 K": [6.6, 6.6, 6.5, 5.0], "600 K": [4.1, 4.1, 4.1, 3.4], "900 K": [3.1, 3.1, 3.1, 2.6]}, "highest_power_factor_over_relaxation_time_1e10_W_per_m_K2_s": {"300 K": 19, "600 K": 26, "900 K": 29}, "doping_at_that_power_factor_per_cm3": {"300 K": 5e+20, "600 K": 8e+20, "900 K": 9e+20}, "seebeck_coefficient_at_that_power_factor_microvolt_per_K": {"300 K": -189, "600 K": -187, "900 K": -189}, "gap_of_these_bands_eV": 1.6}, "structure": {"cell": {"a": 10.408, "b": 5.069, "c": 8.14, "beta": 118.7}, "sites": [["Ba", "2a", 0, 0, 0], ["Pd", "2c", 0, 0, 0.5], ["S", "4i", 0.406, 0, 0.232], ["O", "4i", 0.285, 0, 0.2724], ["O", "4i", 0.3637, 0, 0.0317], ["O", "8j", 0.0027, 0.2606, 0.314]], "relaxed_in": "r²SCAN", "starting_structure": "a calculated one from the Alexandria database"}, "ground_state": {"method": "r²SCAN", "program": "dft", "energy_above_hull_meV_per_atom": 25, "magnetic_order": "none"}, "notes_on_the_results": {"notes": ["The bands have a gap of 1.60 eV, against a gap of 1.62 eV without spin–orbit coupling.", "Within 0.3 eV of their bottom, the conduction bands have minima at the zone-boundary point k = (0.5, 0.5, 0) (one valley). Here k is in the reciprocal axes of the conventional cell. Valleys with a barrier of under 15 meV between them count as one.", "The undoped values hang on the gap, and the coefficient above all on the assumption that electrons and holes have the same relaxation time. At 900 K they hold only for a perfect crystal, since a real one's defects can outnumber so few carriers. At 900 K the coefficient can be tens of μV/K off, since the sums count no state over 18 kT from the Fermi level. At 300 and 600 K the gap is too wide for the sums to give them.", "The values without an axis are for grains of all orientations side by side. In so low a symmetry the axes are the conductivity's principal ones, which are found anew at each doping and temperature. It can conduct under 5% as well along the second and along the third as it does at best, so the coefficient there is of little use."]}, "run_times": {"this_property": ["r²SCAN+SOC single point with band energies, 2 runs (12 atoms, 60 k-points): 17 s (bands at 58 k-points) and 22 s (bands at 159 k-points) on 16 vCPUs (AMD EPYC).", "BoltzTraP2, band interpolation and Boltzmann transport (12 atoms, 5 bands, 197 irreducible k-points): 4 s on 4 vCPUs (Intel Xeon).", "BoltzTraP2, band interpolation and search for valleys (12 atoms, 5 bands, 197 irreducible k-points): 2 s on 4 vCPUs (Intel Xeon).", "Together these used 11 vCPU-minutes."]}}